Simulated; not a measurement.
{"formula": "TaFe5", "space_group": "Cmmm", "property": "Bader charges", "method": {"name": "r²SCAN, with Bader's analysis of the density", "program": "our DFT code", "known_error": "In our tests on over 100 crystals, our DFT code's and VASP's mean charges of an element differed by 0.01 e in the median, and by about 0.3 e at most, in perchlorates, where our DFT code's match a calculation with all the electrons."}, "notes": ["Sites are numbered by element in the order of the structure's list, and are given only where an element's atoms differ by 0.05 e or more.", "A Bader charge is not an oxidation state: in a salt it's usually smaller, and in an alloy it also counts how the atoms share the space.", "Our own script averages the atoms' charges, and gives any maximum of the density on a bond between two like atoms of a non-metal or metalloid to those atoms.", "Electrons between the atoms, as in an electride, count as an atom's unless the density has a maximum there.", "The values leave out spin–orbit coupling.", "The remaining notes are on the crystal's structure and ground state.", "r²SCAN puts the magnetic metals Cr, Fe and Co too low in energy beside many of their compounds, so one that has been made can seem unstable, most of all where that element is among its competing phases.", "r²SCAN can give a metal moments that are too large, or that the real one lacks, and can choose the wrong order."], "values": {"mean_charges_e": {"Ta": 0.85, "Fe": -0.17}, "charges_of_unlike_sites_e": {"Fe1": -0.47, "Fe2": -0.18, "Fe3": -0.01}, "mean_basin_volumes_Å3": {"Ta": 13.9, "Fe": 12.3}}, "structure": {"cell": {"a": 3.034, "b": 12.249, "c": 4.05}, "sites": [["Ta", "2a", 0, 0, 0], ["Fe", "2c", 0.5, 0, 0.5], ["Fe", "4i", 0, 0.3277, 0], ["Fe", "4j", 0, 0.1681, 0.5]], "relaxed_in": "r²SCAN", "starting_structure": "a calculated one from the Alexandria database"}, "ground_state": {"method": "r²SCAN", "program": "our DFT code", "energy_above_hull_meV_per_atom": 49, "magnetic_order": "ferrimagnetic"}, "notes_on_the_results": {"notes": ["The remaining notes are on the crystal's structure and ground state.", "The crystal lies 49 meV per atom above another structure of this formula, one from Alexandria in space group F-43m."]}, "run_times": {"this_property": ["Our DFT code, r²SCAN single point with Bader charges (6 atoms, 1,120 k-points, spin-polarised): 2.2 min on 4 vCPUs (Intel Xeon)."]}}